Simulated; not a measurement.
{"formula": "KY(NH2)4", "space_group": "C2/c", "property": "orbital make-up of the electronic states", "method": {"name": "r²SCAN, with Löwdin's projections of the states", "program": "our DFT code", "known_error": "In our tests on 61 crystals, our DFT code and VASP agreed within 0.05 eV on a centre and 1 point on a share nine times in ten, but another choice of orbitals often changes a share by 10 to 60% of itself, and typically moves a centre by 0.1 eV, or by 0.3 for an early metal's d and 0.7 for a metal's p."}, "notes": ["Our DFT code projects the states on free atoms' orbitals, made orthogonal by Löwdin's method, and our own script averages over energy, so counts and shares are approximate.", "A shell's centre is the mean energy of the middle 80% of its filled states, over all its element's atoms, and its marks are the means around their 10% and 90% points. Its count includes its share of the bonds, so a formally empty shell has one too.", "What a shell has below the lowest energy that is counted, as in the 2s bands of N, O and F, is left out, so its count can be short.", "Energies are from the valence-band top, and states are counted down to −12 eV, or −17 for K 3p. A shell may have gaps between its marks, so its centre is a mean and needn't be a level. Weight in a distant band can pull a mark far out, and the centre too.", "The shares of the highest filled and the lowest empty state are means over any states that are degenerate with them. Those within 0.3 eV can differ, since a flatter band nearby can outweigh that state.", "The d shell of Y is wide enough to take in part of the neighbours' states, so its weight in the filled states can be too high.", "The remaining notes are on the crystal's structure and ground state.", "The gap in r²SCAN is typically 20 to 30% too narrow, by our tests."], "caution": "Some of these results are doubtful; see the notes after them.", "values": {"filled_shells": {"K 3p": {"electrons_per_atom": 6.0, "centre_eV": -12.5, "lower_mark_eV": -12.6, "upper_mark_eV": -12.4}, "Y 4d": {"electrons_per_atom": 1.2, "centre_eV": -2.17, "lower_mark_eV": -4.5, "upper_mark_eV": -0.3}, "N 2p": {"electrons_per_atom": 4.4, "centre_eV": -2.62, "lower_mark_eV": -6.0, "upper_mark_eV": -0.2}, "H 1s": {"electrons_per_atom": 0.4, "centre_eV": -5.53, "lower_mark_eV": -6.3, "upper_mark_eV": -2.9}}, "shares_within_0.3_eV_of_the_valence_band_top_percent": {"N 2p": 92, "Y 4d": 4, "the rest": 4}, "shares_within_0.3_eV_of_the_conduction_band_bottom_percent": {"H 1s": 19, "N 2p": 8, "the rest": 73}, "shares_of_the_highest_filled_state_percent": {"N 2p": 93, "Y 4d": 3, "the rest": 3}, "shares_of_the_lowest_empty_state_percent": {"H 1s": 18, "N 2p": 5, "the rest": 77}}, "structure": {"cell": {"a": 7.233, "b": 16.556, "c": 5.931, "beta": 120.32}, "sites": [["K", "4e", 0, 0.1945, 0.25], ["Y", "4e", 0, 0.434, 0.25], ["N", "8f", 0.2137, 0.4544, 0.7115], ["N", "8f", 0.2115, 0.3349, 0.2036], ["H", "8f", 0.1355, 0.0224, 0.2051], ["H", "8f", 0.1406, 0.1483, 0.7607], ["H", "8f", 0.1488, 0.3059, 0.0282], ["H", "8f", 0.216, 0.416, 0.8477]], "relaxed_in": "r²SCAN", "starting_structure": "a calculated one from the Materials Project"}, "ground_state": {"method": "r²SCAN", "program": "our DFT code", "energy_above_hull_meV_per_atom": 0, "magnetic_order": "none"}, "notes_on_the_results": {"notes": ["The highest energy at which K 3p holds most of the states is −12.37 eV, and the next band begins 5.80 eV above that.", "The rest of the states lies in shells that aren't named, such as most elements' outer s, or in no orbital, as between the atoms. At the conduction-band bottom it is so large that the named shells are a poor description. Most metals' empty p shells aren't projected on, so their neighbours' counts and shares take in part of that weight."]}, "run_times": {"this_property": ["Our DFT code, r²SCAN single point with density of states (28 atoms, 5×5×5 k-mesh, 11×11×11 k-mesh for the density of states): 55 s on 16 vCPUs (AMD EPYC)."]}}